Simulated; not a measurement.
{"subject": "Ge with Al on 1.85% of the Ge sites (8.1×10²⁰ cm⁻³)", "series": ["Dopants on 1.85% of the Ge sites of Ge (8.1×10²⁰ cm⁻³)", "Al in Ge"], "host": {"name": "Ge", "space_group": "Fd-3m", "conventional_vectors_ang": {"a": [5.676, 0.0, 0.0], "b": [0.0, 5.676, 0.0], "c": [0.0, 0.0, 5.676]}, "about": "Its lattice was relaxed beforehand in our DFT code, with r²SCAN. Its conduction edge is taken at L, whose valleys hold nearly all of its electrons, though at this lattice most of these methods put the valley at Γ a little lower.", "conduction_edge_at": "L", "valence_edge_at": "Γ"}, "cell": {"about": "One neutral dopant in a periodic cell with the undoped lattice, so the dopants form an ordered array, all of them substitutional, with no pairs, clusters or compensating defects. It doesn't show whether so much can be dissolved, or how much of it would be active in a real sample. In particular, one neutral dopant can't form a negative DX centre by taking another's electron.", "formula": "Ge53Al", "nearest_dopants_apart_ang": 12.0, "vectors_ang": [[0.0, 8.515, 8.515], [8.515, 0.0, 8.515], [8.515, 8.515, 0.0]]}, "structure": {"method": "r²SCAN in VASP 6.6.1 (our patched build), on a k-mesh of 3×3×3, through Γ, with our own optimiser. PBEsol first relaxed 6 starts with no symmetry in a cell of 64 atoms: the dopant on its site, with its neighbours moved out or in, with a bond broken in either of two ways, and shaken. r²SCAN then relaxed the lowest few there, each with the symmetry that it nearly had, and the best once more with no symmetry and a bond stretched. The lowest, and up to three others that might be lower at this concentration, were then relaxed in this cell. A form with less symmetry is taken only if it's lower by about 0.03 eV. In r²SCAN, a dopant whose valence differs from the replaced atom's began with a moment, and unless one is given lost it, or was lower without it. A hybrid's own relaxation, which wasn't run, might trap a carrier that this leaves free.", "site": "Ge site, beside 4 Ge", "point_group": "-43m", "keeps_the_site's_symmetry": true, "dopant's_move_ang": 0.0, "bonds_ang": ["Ge 2.447", "Ge 2.447", "Ge 2.447", "Ge 2.447"], "the_replaced_atom's_bonds_ang": ["Ge 2.458", "Ge 2.458", "Ge 2.458", "Ge 2.458"], "atoms_near_the_dopant_ang": ["Al 0.000 0.000 0.000", "Ge -1.413 1.412 1.413", "Ge 1.412 -1.413 1.413", "Ge -1.413 -1.413 -1.413", "Ge 1.413 1.412 -1.413", "Ge 2.835 2.835 -0.019", "Ge -2.835 -2.835 -0.019", "Ge 2.835 -0.019 2.835", "Ge 0.019 -2.835 2.835", "Ge -2.835 -0.019 -2.835", "Ge 0.019 2.835 -2.835", "Ge -0.019 2.835 2.835", "Ge -2.835 0.019 2.835", "Ge -2.835 2.835 0.019", "Ge -0.019 -2.835 -2.835", "Ge 2.835 0.019 -2.835", "Ge 2.835 -2.835 0.019"]}, "lattice_strain": {"method": "r²SCAN in VASP 6.6.1 (our patched build): the doped cell's stress, less the undoped cell's and corrected for the plane waves' cutoff and the forces left on its atoms, over the host's stiffness. This is the strain that would free the cell, to first order, averaged over the dopant's orientations. It includes the free carriers' own effect. The bands below are at the undoped lattice, and the gap's further change is the undoped host's under this strain, in r²SCAN.", "known_error": "Against measured lattices, for 17 dopants in Si, Ge, diamond, GaAs, GaSb and two oxides, the median error in the strain over the dopants' density was 0.25 Å³, or 9%, with every sign right, which passed our check. In those oxides, Nb's in SrTiO₃ was 1% too large, and Sn's in In₂O₃ 37% too small. It has no layered host.", "mean_linear_strain_percent": 0.057, "linear_strain_over_the_dopants'_density_ang3": 0.71, "gap's_further_change_eV": -0.006}, "bands": {"method": "Each method is a self-consistent run in VASP 6.6.1 (our patched build) on the structure above, with a Gaussian smearing of 0.08 eV and no spin–orbit coupling. Our own script unfolds its orbitals by projecting them on the host's Bloch states. A doped cell's band edge is where most of the weight of the host's edge state has gone, so the dopant's own states may lie in the gap beyond it. Where the dopant splits degenerate states, an edge or valley is the mean of those that fold onto one k-point of the cell. Changes are from the same cell with no dopant, and an edge's own shift is against the mean potential at the cores of the host's atoms beyond the dopant's neighbours. A share on an atom is that of the weight within all the atoms' spheres. Carriers count as free where over half of their orbital (or 35%, if that gives a whole number of them) lies on the host's few states nearest the edge, or nearly all on its nearest dozen, and the edge itself holds some. Two filled orbitals that share one such state evenly count as one. The plane waves reach 330 eV, with the PAW files Al_GW and Ge_GW. The undoped host's Fermi surface for that many carriers comes from fine k-meshes of its primitive cell, in the same method, at 0 K, and gives the rigid bands' values. The unfolded band's shift and slope at 4 pairs of k-points then give the values with the dopant, and those with the same carriers in a uniform background in its place. Those points lie away from the array's Bragg planes, on HSE06's surface for the nearest of 0.5, 1, 2 or 3 carriers in the cell. An ordered array also slows an orbital just by mixing in the host's states that it folds nearby, as a random alloy wouldn't. So the slope is divided by that which the same mixture of up to 14 of the nearest would have in the rigid bands. The Fermi level and the edges keep the array's repulsion between those states, except among nearly level ones, whose mean is taken. The optical mass is ne²/ε₀ωp², with ωp unscreened, so a measured plasma edge lies lower by about √ε∞. It has no enhancement by phonons. None of these functionals has the carriers' dynamical screening, which narrows a real doped crystal's gap, and only the hybrid has part of their exchange. The absorption edge is the lowest vertical transition that the carriers don't block, whether or not it's allowed, with no excitons or band tails. The band that holds no carriers is taken to shift as its edge does. The array folds host states near the valence edge onto each other, and the dopant's self-consistent potential mixes them. The scattering potential is the root-mean-square matrix element between those that first become nearly level, about 0.47 eV from the edge and 0.64 Å⁻¹ apart, times the cell's volume. Where a second band is nearly level at the same wavevector, the mean includes the element with it too, which may be zero by symmetry. In the Born approximation the rate of scattering between them goes as its square. It isn't a mobility, and says nothing of scattering between other states. It's left out where the dopant mixes them strongly with further levels.", "known_error": "The masses missed our check against measured plasma energies: for 10 pairs of host and dopant, HSE06's median error was 32%, and the meta-GGAs' 19 to 34%. In HSE06, Mo in In₂O₃ got no mass, and counts as a miss. P in Ge was within 1%, Sn in In₂O₃ about 10% too light, C in GaAs 45% too heavy, and Nb in SrTiO₃ 65% too light. Two labs' masses for Al in ZnO themselves differ by a factor of 1.8. The rise of the absorption edge, or of the Fermi level over the valence edge, missed our check: for 10 donors in oxides and GaN, HSE06's was always above the measured one, by a median of 0.24 eV, or 82%, and the meta-GGAs' by 0.23 to 0.29 eV. It had the right order in 39 of the 41 pairs of one lab's samples that differ by over 0.05 eV. The gap's narrowing by carriers missed our check: for Si in β-Ga₂O₃ and Zn in GaAs, HSE06 gave only about 12% of that inferred from measurements, and the meta-GGAs about 5%. In our tests on F in ZnO and Al in Si, a cutoff of 620 eV with finer grids moved the meta-GGAs' change of gap, Fermi level and mass by at most 1%. For Al in 54 atoms of Si, a finer k-mesh moved HSE06's by 3%, 1% and under 1%. The array's shape matters. For 147 dopants in two shapes of cell, scaled to one concentration, r²SCAN's change of gap differed by a median of 0.012 eV (28% of it), and for one in ten by over 0.04 eV, or more than its own size. Between two shapes of cell, for 120 donors and acceptors in r²SCAN, the dopant's effect on the Fermi level differed by a median of 0.006 eV (2% of its depth), and for one in ten by over 0.04 eV (9%). Its effect on the mass differed by under 4% of the mass for nine in ten.", "HSE06, a screened hybrid": {"k_mesh": "2×2×2, through Γ", "spin": "It was run without spin.", "outcome": "Each dopant gives 1 free hole to the host's valence band, or 8.1×10²⁰ cm⁻³.", "undoped_gap_eV": 0.752, "gap_change_eV": -0.043, "conduction_edge": {"shift_eV": 0.075, "weight_kept_percent": 97, "on_the_dopant_percent": 0.6}, "valence_edge": {"shift_eV": 0.118, "weight_kept_percent": 97, "on_the_dopant_percent": 1.7}, "next_valleys": [{"band": "conduction", "at": "Γ", "from_the_edge_when_undoped_eV": -0.035, "change_eV": 0.022}, {"band": "conduction", "at": "0.81 of the way from Γ to X", "from_the_edge_when_undoped_eV": 0.318, "change_eV": -0.023}], "free_holes": {"with_the_dopant": {"fermi_level_below_the_valence_edge_eV": 0.357, "fermi_level_below_the_conduction_edge_eV": 1.065, "optical_mass_in_electron_masses": 0.291, "unscreened_plasma_energy_eV": 1.96}, "undoped_in_a_uniform_background": {"gap_change_eV": -0.022, "fermi_level_below_the_valence_edge_eV": 0.367, "absorption_edge's_rise_eV": 0.617, "optical_mass_in_electron_masses": 0.289, "unscreened_plasma_energy_eV": 1.97}, "undoped_with_rigid_bands": {"fermi_level_below_the_valence_edge_eV": 0.358, "absorption_edge's_rise_eV": 0.644, "optical_mass_in_electron_masses": 0.291, "unscreened_plasma_energy_eV": 1.96, "states_at_the_fermi_level_per_eV_cm3": 3.7e+21}}, "band_at_the_fermi_surface": {"slope_over_the_undoped_band's": 1.0, "at_each_pair_of_k_points": [1.0, 1.0, 1.0, 1.0], "with_only_the_seven_nearest_put_down_to_the_array": 0.99, "with_the_array's_own_slowing": 0.98, "weight_kept_percent": 96, "on_the_dopant_percent": 2.0, "mostly_in_its_shell": "p", "on_the_replaced_atom_when_undoped_percent": 1.9}, "scattering_potential_for_holes_eV_ang3": 20.0, "notes": ["It's given no absorption edge with the dopant, since the conduction band wasn't followed at that transition's k-point.", "In this method the undoped conduction band has another state 0.03 eV further into the gap than the edge that is followed, and so a narrower gap than is given."]}, "r²SCAN, a meta-GGA": {"k_mesh": "6×6×6, through Γ", "spin": "It was run without spin.", "outcome": "Each dopant gives 1 free hole to the host's valence band, or 8.1×10²⁰ cm⁻³.", "undoped_gap_eV": 0.448, "gap_change_eV": -0.011, "conduction_edge": {"shift_eV": 0.076, "weight_kept_percent": 97, "on_the_dopant_percent": 0.5}, "valence_edge": {"shift_eV": 0.087, "weight_kept_percent": 97, "on_the_dopant_percent": 1.7}, "next_valleys": [{"band": "conduction", "at": "Γ", "from_the_edge_when_undoped_eV": -0.062, "change_eV": 0.021}, {"band": "conduction", "at": "0.81 of the way from Γ to X", "from_the_edge_when_undoped_eV": 0.346, "change_eV": -0.023}], "free_holes": {"with_the_dopant": {"fermi_level_below_the_valence_edge_eV": 0.351, "fermi_level_below_the_conduction_edge_eV": 0.788, "optical_mass_in_electron_masses": 0.293, "unscreened_plasma_energy_eV": 1.95}, "undoped_in_a_uniform_background": {"gap_change_eV": 0.009, "fermi_level_below_the_valence_edge_eV": 0.363, "absorption_edge's_rise_eV": 0.663, "optical_mass_in_electron_masses": 0.289, "unscreened_plasma_energy_eV": 1.96}, "undoped_with_rigid_bands": {"fermi_level_below_the_valence_edge_eV": 0.364, "absorption_edge's_rise_eV": 0.666, "optical_mass_in_electron_masses": 0.288, "unscreened_plasma_energy_eV": 1.97, "states_at_the_fermi_level_per_eV_cm3": 3.7e+21}, "rigid_bands'_change_with_spin_orbit_coupling": {"fermi_level's_depth_eV": 0.09, "optical_mass_percent": 13}}, "band_at_the_fermi_surface": {"slope_over_the_undoped_band's": 0.99, "at_each_pair_of_k_points": [0.98, 0.99, 0.99, 0.99], "with_only_the_seven_nearest_put_down_to_the_array": 0.98, "with_the_array's_own_slowing": 0.96, "weight_kept_percent": 96, "on_the_dopant_percent": 2.1, "mostly_in_its_shell": "p", "on_the_replaced_atom_when_undoped_percent": 1.9}, "scattering_potential_for_holes_eV_ang3": 20.0, "notes": ["It's given no absorption edge with the dopant, since the conduction band wasn't followed at that transition's k-point.", "In this method the undoped conduction band has another state 0.06 eV further into the gap than the edge that is followed, and so a narrower gap than is given."]}, "TASK, a meta-GGA made for band gaps": {"k_mesh": "6×6×6, through Γ", "spin": "It was run without spin.", "outcome": "Each dopant gives 1 free hole to the host's valence band, or 8.1×10²⁰ cm⁻³.", "undoped_gap_eV": 0.785, "gap_change_eV": -0.013, "conduction_edge": {"shift_eV": 0.083, "weight_kept_percent": 96, "on_the_dopant_percent": 0.4}, "valence_edge": {"shift_eV": 0.095, "weight_kept_percent": 97, "on_the_dopant_percent": 1.6}, "next_valleys": [{"band": "conduction", "at": "Γ", "from_the_edge_when_undoped_eV": -0.077, "change_eV": 0.021}, {"band": "conduction", "at": "0.81 of the way from Γ to X", "from_the_edge_when_undoped_eV": 0.439, "change_eV": -0.029}], "free_holes": {"with_the_dopant": {"fermi_level_below_the_valence_edge_eV": 0.387, "fermi_level_below_the_conduction_edge_eV": 1.16, "optical_mass_in_electron_masses": 0.274, "unscreened_plasma_energy_eV": 2.02}, "undoped_in_a_uniform_background": {"gap_change_eV": 0.01, "fermi_level_below_the_valence_edge_eV": 0.4, "absorption_edge's_rise_eV": 0.706, "optical_mass_in_electron_masses": 0.27, "unscreened_plasma_energy_eV": 2.03}, "undoped_with_rigid_bands": {"fermi_level_below_the_valence_edge_eV": 0.401, "absorption_edge's_rise_eV": 0.708, "optical_mass_in_electron_masses": 0.269, "unscreened_plasma_energy_eV": 2.04, "states_at_the_fermi_level_per_eV_cm3": 3.4e+21}}, "band_at_the_fermi_surface": {"slope_over_the_undoped_band's": 0.98, "at_each_pair_of_k_points": [0.98, 0.98, 0.98, 0.98], "with_only_the_seven_nearest_put_down_to_the_array": 0.98, "with_the_array's_own_slowing": 0.96, "weight_kept_percent": 96, "on_the_dopant_percent": 2.0, "mostly_in_its_shell": "p", "on_the_replaced_atom_when_undoped_percent": 1.9}, "scattering_potential_for_holes_eV_ang3": 19.0, "notes": ["It's given no absorption edge with the dopant, since the conduction band wasn't followed at that transition's k-point.", "In this method the undoped conduction band has another state 0.08 eV further into the gap than the edge that is followed, and so a narrower gap than is given."]}, "LAK, a meta-GGA made for gaps and bonding": {"k_mesh": "6×6×6, through Γ", "spin": "It was run without spin.", "outcome": "Each dopant gives 1 free hole to the host's valence band, or 8.1×10²⁰ cm⁻³.", "undoped_gap_eV": 0.754, "gap_change_eV": -0.021, "conduction_edge": {"shift_eV": 0.075, "weight_kept_percent": 97, "on_the_dopant_percent": 0.5}, "valence_edge": {"shift_eV": 0.096, "weight_kept_percent": 97, "on_the_dopant_percent": 1.8}, "next_valleys": [{"band": "conduction", "at": "Γ", "from_the_edge_when_undoped_eV": 0.032, "change_eV": 0.014}, {"band": "conduction", "at": "0.81 of the way from Γ to X", "from_the_edge_when_undoped_eV": 0.3, "change_eV": -0.017}], "free_holes": {"with_the_dopant": {"fermi_level_below_the_valence_edge_eV": 0.347, "fermi_level_below_the_conduction_edge_eV": 1.08, "optical_mass_in_electron_masses": 0.302, "unscreened_plasma_energy_eV": 1.92}, "undoped_in_a_uniform_background": {"gap_change_eV": 0.004, "fermi_level_below_the_valence_edge_eV": 0.357, "absorption_edge's_rise_eV": 0.622, "optical_mass_in_electron_masses": 0.299, "unscreened_plasma_energy_eV": 1.93}, "undoped_with_rigid_bands": {"fermi_level_below_the_valence_edge_eV": 0.358, "absorption_edge's_rise_eV": 0.632, "optical_mass_in_electron_masses": 0.298, "unscreened_plasma_energy_eV": 1.94, "states_at_the_fermi_level_per_eV_cm3": 3.8e+21}}, "band_at_the_fermi_surface": {"slope_over_the_undoped_band's": 0.99, "at_each_pair_of_k_points": [0.98, 0.99, 0.99, 0.99], "with_only_the_seven_nearest_put_down_to_the_array": 0.98, "with_the_array's_own_slowing": 0.96, "weight_kept_percent": 96, "on_the_dopant_percent": 2.2, "mostly_in_its_shell": "p", "on_the_replaced_atom_when_undoped_percent": 1.9}, "scattering_potential_for_holes_eV_ang3": 19.0, "notes": ["It's given no absorption edge with the dopant, since the conduction band wasn't followed at that transition's k-point."]}, "agreement": "The methods agree on the number of free carriers. At the undoped lattice the gap narrows in HSE06, r²SCAN, TASK and LAK. Against the rigid bands', the optical mass changes by no more than 8% in HSE06, r²SCAN, TASK and LAK."}, "run_times": ["PBEsol relaxation of a doped cell in VASP, 6 runs (64 atoms): 160 to 340 s each on 8 vCPUs (AMD EPYC, Intel Xeon).", "r²SCAN relaxation of a doped cell in VASP (64 atoms): 268 s on 16 vCPUs (AMD EPYC).", "r²SCAN relaxation of a doped cell in VASP (64 atoms): 988 s on 32 vCPUs (AMD EPYC).", "r²SCAN relaxation of a doped cell in VASP (54 atoms): 812 s on 8 vCPUs (AMD EPYC).", "r²SCAN bands of the doped cell in VASP (54 atoms): 729 s on 16 vCPUs (AMD EPYC).", "r²SCAN stress of the doped cell in VASP (54 atoms): 512 s on 16 vCPUs (AMD EPYC).", "r²SCAN stress of the undoped cell in VASP (54 atoms): 548 s on 16 vCPUs (Intel Xeon).", "r²SCAN bands of the undoped cell in VASP (54 atoms): 612 s on 16 vCPUs (AMD EPYC).", "r²SCAN bands of the undoped cell with carriers in a uniform background in VASP (54 atoms): 536 s on 16 vCPUs (AMD EPYC).", "TASK bands of the doped cell in VASP (54 atoms): 682 s on 16 vCPUs (AMD EPYC).", "TASK bands of the undoped cell in VASP (54 atoms): 396 s on 16 vCPUs (AMD EPYC).", "TASK bands of the undoped cell with carriers in a uniform background in VASP (54 atoms): 630 s on 16 vCPUs (AMD EPYC).", "LAK bands of the doped cell in VASP (54 atoms): 595 s on 16 vCPUs (AMD EPYC).", "LAK bands of the undoped cell in VASP (54 atoms): 914 s on 16 vCPUs (AMD EPYC).", "LAK bands of the undoped cell with carriers in a uniform background in VASP (54 atoms): 804 s on 16 vCPUs (AMD EPYC).", "HSE06 bands of the doped cell in VASP (54 atoms): 1,551 s on 32 vCPUs (AMD EPYC).", "HSE06 bands of the undoped cell in VASP (54 atoms): 1,800 s on 32 vCPUs (AMD EPYC).", "HSE06 bands of the undoped cell with carriers in a uniform background in VASP (54 atoms): 1,578 s on 32 vCPUs (AMD EPYC)."]}